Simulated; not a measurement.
{"formula": "NaCl", "space_group": "Fm-3m", "property": "relaxed structure and ground state", "method": {"name": "PBEsol", "program": "VASP 6.6.1", "in_general": "The crystal is relaxed with density functional theory in VASP, a plane-wave PAW code, using PBEsol, a GGA functional, with spin. DFT starts from a learned potential's guess (PET-MAD or PET-OMat) where that lies near the starting structure, and from the starting structure too where the guess goes far. A few collinear magnetic orders are tried wherever a moment survives, and the relaxation keeps the starting symmetry unless such an order lowers it. All this is at 0 K, for perfectly ordered crystals, without zero-point energy, spin–orbit coupling, a Hubbard U or long-range dispersion forces. VASP gives the energies, forces and stresses, and our own optimiser moves the atoms and the cell, with the stress corrected for the finite cutoff."}, "structure": {"cell": {"a": 5.606}, "sites": [["Na", "4a", 0, 0, 0], ["Cl", "4b", 0.5, 0.5, 0.5]], "relaxed_in": "PBEsol", "starting_structure": "a measured one from the Crystallography Open Database", "before_relaxation": {"space_group": "Fm-3m", "cell": {"a": 5.639}, "sites": [["Na", "4a", 0, 0, 0], ["Cl", "4b", 0.5, 0.5, 0.5]]}}, "values": {"volume_Å3_per_atom": 22.03, "density_g_per_cm3": 2.2, "formation_energy_eV_per_atom": -1.845, "band_gap_eV": 5.0, "least_direct_gap_eV": 5.0, "magnetic_order": "none"}, "measured": ["Measured at 295 K: a = 5.639 Å (Jürgens et al., Inorganic Chemistry, 2000; COD 4300180). The relaxed volume is 1.8% smaller."], "notes_on_the_results": {"notes": ["Relaxed NaCl: space group Fm-3m, 2 atoms in the primitive cell, 22.03 Å³ per atom, 2.20 g/cm³", "Neighbours: Na has 6 Cl at 2.80 Å [NaCl₆ octahedron]. Cl has 6 Na at 2.80 Å. The shortest Na–Na distance is 3.96 Å.", "Formation energy: −1.845 eV per atom, from bcc Na (space group Im-3m) and Cl₂ molecules.", "Magnetism: no moments survive from a start with parallel spins.", "Band gap (PBEsol): 5.00 eV, direct, at Γ."]}, "run_times": {"this_calculation": ["VASP, PBEsol single point, 2 runs (2 atoms): 5 s (5×5×5 k-mesh, spin-polarised, light settings) and 5 s (432 k-points) on 16 vCPUs (AMD EPYC).", "The learned potential PET-OMat, finite-difference Hessian to precondition DFT's relaxation (2 atoms): 16 s on 4 vCPUs (AMD EPYC).", "VASP, PBEsol relaxation (2 atoms, 5×5×5 k-mesh, 3 steps): 7 s on 16 vCPUs (AMD EPYC).", "VASP, PBEsol single point with band energies (2 atoms, 6×6×6 k-mesh, bands at 70 k-points): 7 s on 16 vCPUs (AMD EPYC).", "Together these used 7.5 vCPU-minutes."]}}